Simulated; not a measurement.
{"formula": "Ca8Pd2Au3", "space_group": "Cmmm", "property": "plasma frequency and Fermi velocity", "method": {"name": "r²SCAN", "program": "The DFT code and BoltzTraP2 26.3.1", "known_error": "In our tests on 28 metals, its plasma frequencies missed the measured ones by 13% in the median and were mostly too high, most of all in the magnets Fe and FeSn, at 1.7 and 2.6 times the measured."}, "notes": ["BoltzTraP2 interpolated the bands from 686 irreducible k-points. The sums over the Fermi surface are at 300 K, without spin–orbit coupling. The plasma frequency is Drude's, unscreened. All electrons are taken to have one mean free path λ, which isn't calculated. Correlations that make electrons heavier are left out."], "structure": {"cell": {"a": 10.09, "b": 14.15, "c": 5.051}, "sites": [["Ca", "4i", 0, 0.1274, 0], ["Ca", "4i", 0, 0.3749, 0], ["Ca", "8q", 0.2492, 0.1259, 0.5], ["Pd", "4j", 0, 0.2523, 0.5], ["Au", "2c", 0.5, 0, 0.5], ["Au", "4g", 0.2466, 0, 0]], "relaxed_in": "r²SCAN", "starting_structure": "a calculated one from the Alexandria database"}, "values": {"plasma_frequency_eV": 2.64, "rms_fermi_velocity_1e5_m_per_s": 3.62, "resistivity_times_mean_free_path_1e-16_ohm_m2": 29.0, "lowest_plasma_frequency_eV": 2.49, "highest_plasma_frequency_eV": 2.76, "resistivity_times_mean_free_path_along_best_axis_1e-16_ohm_m2": 26.4, "resistivity_times_mean_free_path_along_worst_axis_1e-16_ohm_m2": 35.6}, "ground_state": {"method": "r²SCAN", "program": "dft", "energy_above_hull_meV_per_atom": 66, "magnetic_order": "none"}, "notes_on_the_results": {"notes": ["The plasma frequency is 2.76 eV along a, 2.67 along c and 2.49 along b, with a root mean square of 2.64. On their own k-mesh, these sums have 0.57 states per eV and atom at the Fermi level.", "The resistivity times λ is 26.4 × 10⁻¹⁶ Ω m² along c, 26.6 along a and 35.6 along b, with a harmonic mean of 29.0."]}, "run_times": {"this_property": ["r²SCAN single point with band energies, 7 runs (13 atoms, 120 k-points): from 18 s (bands at 48 k-points) to 56 s (bands at 320 k-points) on 16 vCPUs, summing to 4.3 min.", "BoltzTraP2, band interpolation and Boltzmann transport, 4 runs (13 atoms, 7 bands): from 3 s (48 irreducible k-points) to 5 s (686 irreducible k-points) on 4 vCPUs (AMD EPYC), summing to 14 s.", "Together these used 71 vCPU-minutes."]}}